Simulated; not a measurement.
{"formula": "SrMgNi(PO4)2", "space_group": "P-1", "property": "electric field gradients and quadrupole couplings", "method": {"name": "r²SCAN+U (U = 2.4 eV on Ni)", "program": "our DFT code", "known_error": "In our tests on 74 crystals, none a known magnet or with a U, 83 quadrupole couplings lay typically 10% from the measured ones, but small ones can be far off, and in four salts with nearly degenerate d orbitals Fe's Mössbauer splittings were mostly 1.6 to 3 times too large."}, "notes": ["The gradients are for atoms at rest. Vzz is the tensor's principal value of largest size. A coupling is the size of eQVzz/h, for the isotope's tabulated quadrupole moment Q (Stone, IAEA, INDC(NDS)-0833, 2021). A site's number counts its element's sites in the structure's order.", "The gradient at Ni is less sure than the known error says. In our repeats of gradients over 0.3 × 10²¹ V/m² that passed our other checks, our DFT code's and VASP's sizes differed by over a quarter at 17 of 48 sites of Ni and 12 of 44 of Ir, against 4% of all others.", "The gradients are those of the magnetic state, whose order, uneven filling of the orbitals or slight distortion can give a site a gradient or an asymmetry that the structure's symmetry forbids. Where it makes a site's atoms differ, the largest is given. An NQR line leaves out the hyperfine field of that order, which would split it.", "The remaining notes are on the crystal's structure and ground state.", "In our tests on oxides of divalent Mn or Ni, the gap in r²SCAN with a U was mostly too narrow, by up to 1.8 eV.", "r²SCAN+U can choose the wrong magnetic order, or give one to a crystal that really has none."], "caution": "Some of these results are doubtful; see the notes after them.", "structure": {"cell": {"a": 5.466, "b": 6.763, "c": 9.187, "alpha": 110.67, "beta": 101.03, "gamma": 98.06}, "sites": [["Sr", "2i", 0.2424, 0.1989, 0.4434], ["Mg", "2i", 0.4924, 0.401, 0.1565], ["Ni", "2i", 0.1414, 0.8549, 0.0596], ["P", "2i", 0.1073, 0.5723, 0.2588], ["P", "2i", 0.3449, 0.0277, 0.804], ["O", "2i", 0.1171, 0.4067, 0.0935], ["O", "2i", 0.1195, 0.9539, 0.8676], ["O", "2i", 0.1488, 0.4801, 0.7019], ["O", "2i", 0.1554, 0.8019, 0.2618], ["O", "2i", 0.2477, 0.0026, 0.6315], ["O", "2i", 0.337, 0.547, 0.3737], ["O", "2i", 0.4553, 0.1158, 0.1887], ["O", "2i", 0.5041, 0.7384, 0.0778]], "relaxed_in": "r²SCAN+U (U = 2.4 eV on Ni)", "starting_structure": "a calculated one from the Materials Project"}, "values": {"sites": {"Sr": {"Vzz_1e21_V_per_m2": 6.8, "asymmetry": 0.93, "isotope": "87Sr", "quadrupole_coupling_size_MHz": 50.2, "highest_NQR_line_MHz": 7.75}, "Mg": {"Vzz_1e21_V_per_m2": -1.92, "asymmetry": 0.64, "Vzz_axis": "towards a neighbouring O", "isotope": "25Mg", "quadrupole_coupling_size_MHz": 9.26, "highest_NQR_line_MHz": 2.6}, "Ni": {"Vzz_1e21_V_per_m2": 5.69, "asymmetry": 0.23, "isotope": "61Ni", "quadrupole_coupling_size_MHz": 22.3, "highest_NQR_line_MHz": 11.2}, "P1": {"Vzz_1e21_V_per_m2": 1.76, "asymmetry": 0.18}, "P2": {"Vzz_1e21_V_per_m2": -2.83, "asymmetry": 0.19}, "O1": {"Vzz_1e21_V_per_m2": 9.32, "asymmetry": 0.72, "isotope": "17O", "quadrupole_coupling_size_MHz": 5.77, "highest_NQR_line_MHz": 1.6}, "O2": {"Vzz_1e21_V_per_m2": 8.96, "asymmetry": 0.4, "isotope": "17O", "quadrupole_coupling_size_MHz": 5.54, "highest_NQR_line_MHz": 1.62}, "O3": {"Vzz_1e21_V_per_m2": 8.62, "asymmetry": 0.42, "isotope": "17O", "quadrupole_coupling_size_MHz": 5.33, "highest_NQR_line_MHz": 1.55}, "O4": {"Vzz_1e21_V_per_m2": 9.0, "asymmetry": 0.63, "isotope": "17O", "quadrupole_coupling_size_MHz": 5.57, "highest_NQR_line_MHz": 1.57}, "O5": {"Vzz_1e21_V_per_m2": 8.28, "asymmetry": 0.24, "isotope": "17O", "quadrupole_coupling_size_MHz": 5.13, "highest_NQR_line_MHz": 1.52}, "O6": {"Vzz_1e21_V_per_m2": 7.89, "asymmetry": 0.33, "isotope": "17O", "quadrupole_coupling_size_MHz": 4.89, "highest_NQR_line_MHz": 1.44}, "O7": {"Vzz_1e21_V_per_m2": 8.19, "asymmetry": 0.56, "isotope": "17O", "quadrupole_coupling_size_MHz": 5.07, "highest_NQR_line_MHz": 1.44}, "O8": {"Vzz_1e21_V_per_m2": 8.49, "asymmetry": 0.44, "isotope": "17O", "quadrupole_coupling_size_MHz": 5.26, "highest_NQR_line_MHz": 1.52}}}, "ground_state": {"method": "r²SCAN+U", "program": "our DFT code", "energy_above_hull_meV_per_atom": 0, "magnetic_order": "antiferromagnetic"}, "notes_on_the_results": {"notes": ["Where the asymmetry is near 1, Vzz's sign and axis say little."]}, "run_times": {"this_property": ["Our DFT code, r²SCAN+U single point with electric field gradients (52 atoms, 80 k-points, spin-polarised): 92 s on 16 vCPUs (AMD EPYC)."]}}